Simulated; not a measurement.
{"formula": "US4I", "space_group": "P-1", "property": "electric field gradients and quadrupole couplings", "method": {"name": "r²SCAN+rVV10", "program": "dft", "known_error": "In our tests on 74 crystals, none a known magnet or with a U, 83 quadrupole couplings lay typically 10% from the measured ones, but small ones can be far off, and in four salts with nearly degenerate d orbitals Fe's Mössbauer splittings were mostly 1.6 to 3 times too large."}, "notes": ["The gradients are for atoms at rest. Vzz is the tensor's principal value of largest size. A coupling is the size of eQVzz/h, for the isotope's tabulated quadrupole moment Q (Stone, IAEA, INDC(NDS)-0833, 2021). A site's number counts its element's sites in the structure's order.", "Spin–orbit coupling is left out, which can move the gradients at and beside U and I. In our tests it moved some heavy elements' by next to nothing, and Bi's in Bi₂Se₃ by over half.", "The gradients are those of the magnetic state, whose order, uneven filling of the orbitals or slight distortion can give a site a gradient or an asymmetry that the structure's symmetry forbids. Where it makes a site's atoms differ, the largest is given. An NQR line leaves out the hyperfine field of that order, which would split it.", "The remaining notes are on the crystal's structure and ground state.", "A partly filled 5f shell has several states in r²SCAN, and a calculation can end in one that is up to 0.1 eV per atom above the lowest, with another gap and another ranking of the magnetic orders. An order of the 5f electrons can distort a crystal far more here than it really does: in our tests it strained a cubic one by 3.5%.", "The ground state's moments on uranium are the spins alone, without the orbital moments that spin–orbit coupling brings. The real moments on uranium, and their order, may be quite different, or they may vanish.", "r²SCAN puts the filled 5f levels of uranium too high and the empty ones too low, which can close a gap, and then makes its magnetic order unreliable.", "r²SCAN+rVV10 can give a metal moments that are too large, or that the real one lacks, and can choose the wrong order."], "caution": "Some of these results are doubtful; see the notes after them.", "structure": {"cell": {"a": 3.763, "b": 6.662, "c": 6.909, "alpha": 71.02, "beta": 75.01, "gamma": 89.66}, "sites": [["U", "1a", 0, 0, 0], ["S", "2i", 0.3554, 0.0691, 0.2708], ["S", "2i", 0.3828, 0.7568, 0.2871], ["I", "1c", 0, 0.5, 0]], "relaxed_in": "r²SCAN+rVV10", "starting_structure": "a calculated one from the Alexandria database"}, "values": {"sites": {"U": {"Vzz_1e21_V_per_m2": null}, "S1": {"Vzz_1e21_V_per_m2": 20.0, "asymmetry": 0.1, "isotope": "33S", "quadrupole_coupling_size_MHz": 33.5, "highest_NQR_line_MHz": 16.8}, "S2": {"Vzz_1e21_V_per_m2": 19.7, "asymmetry": 0.09, "isotope": "33S", "quadrupole_coupling_size_MHz": 33.1, "highest_NQR_line_MHz": 16.6}, "I": {"Vzz_1e21_V_per_m2": 40.7, "asymmetry": 0.31, "Vzz_axis": "along b (towards a neighbouring U)", "isotope": "127I", "quadrupole_coupling_size_MHz": 678, "highest_NQR_line_MHz": 200}}}, "ground_state": {"method": "r²SCAN+rVV10", "program": "dft", "energy_above_hull_meV_per_atom": 27, "magnetic_order": "ferromagnetic", "kind_of_order_is_decided_in_this_method": false}, "notes_on_the_results": {"notes": ["In 10²¹ V/m², Vzz comes out as +27.5 (asymmetry 0.95) at U. That isn't given as a value, since the f shell may be partly filled, and this calculation can't be relied on for which of its orbitals are filled.", "By Löwdin's projections, I's p orbital along the axis of Vzz holds 1.53 electrons, and the two across it 1.84 each on average. These counts move charge from anions to cations, so they compare only between sites with like neighbours, and to about 0.03 electron. In our tests such counts followed large changes of a gradient, but not always those of about 10%.", "At S1 and S2, a coarser mesh of k-points may change the gradient by up to a quarter, or by 0.04 × 10²¹ V/m² where it is small.", "Where the asymmetry is near 1, Vzz's sign and axis say little.", "The remaining notes are on the crystal's structure and ground state.", "The crystal's relaxation began in space group C2/c with 12 atoms in the primitive cell, and didn't keep that symmetry.", "The magnetic order is undecided, since an order that lay near or below parallel spins in rougher runs has no final run on this structure.", "The ground state's bands, in r²SCAN+rVV10, touch or overlap only slightly, and that functional can close a real gap."]}, "run_times": {"this_property": ["r²SCAN+rVV10 single point with electric field gradients, 2 runs (24 atoms, spin-polarised): 9.8 min (168 k-points) and 15 min (324 k-points) on 16 vCPUs (Intel Xeon).", "r²SCAN+rVV10 single point (24 atoms, 168 k-points, spin-polarised): 4.7 min on 16 vCPUs (AMD EPYC).", "Together these used 7.8 vCPU-hours."]}}